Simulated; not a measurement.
{"material": "amorphous Si₇₆H₂₄ at 2.240 g/cm³", "family": "covalent amorphous films", "design": {"base": "Si", "second": "H", "second_percent": 24, "third": null, "third_percent": 0, "fourth": null, "fourth_percent": 0, "packing": 101}, "nominal_atomic_percent": {"H": 24.0, "Si": 76.0}, "method": "One cell of this glass, which learned potentials quenched from the melt and DFT then relaxed. One cell's values scatter about the glass's. Springs hindered gas molecules from forming while it was hot, and where there is Si they also hinder any O from bonding to C or H. The density is an input. So fast a quench leaves far more dangling bonds than a real film has, and the composition may really crystallise or unmix. VASP then calculated the cells in r²SCAN+rVV10 at one k-point, without spin. A cell counts as relaxed if no force is over 0.15 eV/Å. A learned potential proposes how the ions follow a strain or a field, and directions in which it slides are pinned. That can leave one cell's modulus a fifth too high. The moduli are Voigt's averages, an upper bound. Neighbours are counted within 0.4 Å of the sum of their covalent radii but not across four-membered rings, and their means are over the atoms other than hydrogen. The mean bond length averages each kind of bond's median, and leaves out bonds to hydrogen. The formation energy is from the elements' crystals and molecules, whose runs had their own cutoff and k-meshes, with no correction. The electrons' responses are plain r²SCAN's. The spectrum is of independent electrons on a finer mesh, with the empty bands raised by HSE06's shift. The index is at 633 nm, from ε∞ in a finite field, with that spectrum's dispersion. A defect's absorption can pull a cell's index below √ε∞.", "check_against_measurements": {"summary": "Against measurements on deposited films, at their measured densities, this method's mean error, and its root-mean-square error in a change, were: Young's modulus 15% high and 31% (9 cases, and 4 with no value); index 31% high and 76% (10 cases, and 7 with no value); dielectric constant κ 4% low and 23% (13 cases, and 1 with no value). Over amorphous materials of all sorts, they were 1% high and 2% for 50 bond lengths, and 1% high and 13% for 53 coordination numbers. The index did no better than predicting no change. No formation energy or thermal conductivity was compared.", "properties": {"Young's modulus": {"bar": "missed, with an error in a change of 31%, against a bar of 22% and 143% for predicting no change", "least_change_taken_as_resolved": "37%"}, "dielectric constant κ": {"bar": "missed, with an error in a change of 23%, against a bar of 15% and 40% for predicting no change", "least_change_taken_as_resolved": "27%"}, "mean bond length": {"bar": "missed, with an error in a change of 2.7% among films, against a bar of 2% and 22% for predicting no change", "least_change_taken_as_resolved": "4%"}, "mean coordination number": {"bar": "missed, with an error in a change of 13% (15% among films), against a bar of 10% and 69% for predicting no change", "least_change_taken_as_resolved": "17%"}}, "failed": {"refractive index": "an error in a change of 76%, against a bar of 3.5% and 18% for predicting no change"}}, "atoms_in_the_cell": {"H": 30, "Si": 93}, "density_g_per_cm3": 2.24, "youngs_modulus_gpa": 88.763, "mean_coordination": 4.011, "mean_bond_length_angstrom": 2.328, "formation_energy_ev_per_atom": 0.253, "pressure_gpa": 4.604, "bulk_modulus_gpa": 70.503, "shear_modulus_gpa": 34.4, "failures": [], "structure_from_the_learned_potential": {"cubic_cell_side_angstrom": 12.512, "positions_angstrom": {"H": [[11.073, 10.661, 6.36], [2.865, 2.76, 6.671], [3.797, 10.833, 0.124], [11.644, 0.562, 11.679], [8.873, 0.372, 6.96], [2.633, 9.057, 5.467], [2.738, 10.114, 7.577], [4.196, 8.881, 2.549], [6.04, 10.591, 8.818], [0.07, 11.109, 10.653], [6.787, 11.707, 6.62], [6.234, 12.16, 4.337], [0.295, 10.408, 8.024], [9.049, 10.91, 5.227], [3.853, 11.806, 3.21], [2.235, 10.676, 11.138], [8.516, 2.463, 8.172], [9.318, 0.59, 4.863], [3.186, 11.571, 5.467], [6.122, 9.699, 2.071], [0.739, 2.963, 8.101], [10.234, 3.656, 4.954], [6.48, 9.629, 6.813], [10.66, 1.331, 8.18], [12.182, 0.407, 9.408], [4.713, 9.337, 7.775], [4.377, 9.848, 4.421], [0.825, 1.296, 7.968], [9.03, 10.779, 7.362], [3.75, 9.572, 10.923]], "Si": [[3.211, 4.028, 9.558], [6.677, 3.609, 3.676], [10.353, 4.558, 2.905], [5.599, 6.816, 0.831], [9.624, 4.936, 0.727], [10.168, 10.96, 0.649], [12.501, 7.949, 5.872], [12.089, 10.297, 12.065], [9.03, 7.668, 7.285], [3.087, 4.401, 4.353], [7.242, 8.683, 5.968], [12.139, 8.72, 3.724], [12.472, 3.633, 3.12], [4.793, 3.092, 11.007], [12.238, 1.807, 1.62], [2.61, 6.5, 3.49], [1.776, 0.548, 0.998], [4.318, 0.795, 10.679], [3.437, 8.251, 10.33], [1.109, 0.276, 6.934], [1.301, 7.855, 9.529], [6.241, 0.519, 7.008], [7.487, 5.563, 4.621], [7.628, 1.4, 8.727], [3.472, 6.889, 12.229], [2.081, 1.045, 11.288], [8.475, 12.051, 12.004], [5.588, 3.582, 6.839], [11.238, 1.079, 10.331], [8.276, 10.002, 4.333], [6.631, 7.524, 9.374], [6.823, 10.404, 11.711], [9.142, 8.879, 1.209], [7.121, 11.847, 3.177], [5.845, 7.121, 4.864], [9.162, 10.59, 8.828], [1.124, 10.459, 3.307], [7.324, 1.482, 0.034], [5.9, 4.562, 1.654], [10.894, 4.781, 7.533], [0.115, 8.1, 11.486], [8.991, 0.703, 3.413], [2.528, 11.477, 8.105], [1.553, 3.272, 10.903], [10.878, 0.023, 2.277], [0.723, 7.164, 2.321], [3.3, 10.826, 4.191], [0.484, 5.054, 1.374], [9.829, 8.539, 3.344], [4.587, 5.361, 5.842], [10.163, 1.076, 6.795], [5.783, 0.34, 1.421], [9.187, 0.1, 9.9], [1.795, 8.293, 0.613], [12.491, 8.962, 7.954], [6.82, 8.923, 1.004], [7.691, 4.425, 6.638], [10.393, 8.673, 8.893], [1.378, 10.66, 1.015], [4.331, 0.401, 8.367], [12.502, 12.34, 3.947], [3.34, 6.625, 7.21], [2.23, 7.622, 5.508], [11.472, 3.641, 0.262], [11.805, 3.323, 10.55], [9.162, 7.05, 12.304], [7.102, 9.802, 9.507], [9.614, 6.338, 4.118], [4.148, 3.45, 0.696], [0.568, 4.259, 7.402], [8.194, 4.648, 10.359], [3.776, 1.476, 1.873], [9.702, 3.276, 6.292], [4.63, 8.015, 8.427], [10.694, 7.149, 10.636], [4.599, 7.495, 2.9], [7.935, 5.913, 8.372], [1.036, 3.667, 5.183], [8.746, 2.913, 3.016], [1.554, 11.615, 10.218], [10.441, 4.995, 9.772], [11.646, 11.994, 6.039], [1.883, 5.721, 8.675], [7.847, 3.502, 0.974], [2.364, 4.777, 0.071], [4.967, 11.635, 12.169], [1.515, 1.383, 4.946], [3.583, 2.087, 4.075], [10.687, 6.569, 6.12], [6.968, 2.673, 10.532], [5.654, 2.009, 5.177], [7.086, 6.452, 11.417], [3.75, 2.608, 7.865]]}}, "structure_relaxed_by_dft": {"cubic_cell_side_angstrom": 12.512, "positions_angstrom": {"H": [[11.097, 10.674, 6.332], [2.855, 2.733, 6.722], [3.79, 10.816, 0.138], [11.657, 0.564, 11.644], [8.872, 0.345, 6.93], [2.572, 9.053, 5.479], [2.742, 10.103, 7.608], [4.158, 8.96, 2.626], [6.038, 10.574, 8.849], [0.069, 11.098, 10.594], [6.801, 11.671, 6.58], [6.237, 12.244, 4.309], [0.301, 10.434, 8.082], [9.083, 10.943, 5.232], [3.905, 11.716, 3.142], [2.261, 10.712, 11.114], [8.541, 2.477, 8.127], [9.346, 0.553, 4.832], [3.123, 11.656, 5.402], [6.166, 9.745, 2.067], [0.731, 2.964, 8.148], [10.283, 3.596, 4.943], [6.531, 9.651, 6.884], [10.688, 1.318, 8.157], [12.193, 0.368, 9.357], [4.697, 9.357, 7.78], [4.381, 9.864, 4.555], [0.838, 1.31, 7.956], [9.03, 10.745, 7.354], [3.711, 9.551, 10.978]], "Si": [[3.201, 4.04, 9.579], [6.649, 3.594, 3.716], [10.306, 4.55, 2.864], [5.6, 6.793, 0.929], [9.619, 4.921, 0.665], [10.171, 10.97, 0.616], [12.508, 7.955, 5.91], [12.089, 10.283, 12.026], [9.051, 7.646, 7.292], [3.068, 4.42, 4.383], [7.252, 8.69, 6.013], [12.126, 8.729, 3.76], [12.436, 3.628, 3.144], [4.793, 3.121, 11.012], [12.248, 1.846, 1.577], [2.633, 6.509, 3.498], [1.787, 0.537, 0.984], [4.335, 0.794, 10.676], [3.419, 8.23, 10.363], [1.098, 0.295, 6.901], [1.285, 7.828, 9.565], [6.261, 0.484, 6.987], [7.471, 5.584, 4.609], [7.635, 1.418, 8.679], [3.49, 6.863, 12.266], [2.088, 1.078, 11.284], [8.459, 12.056, 11.981], [5.584, 3.585, 6.853], [11.253, 1.065, 10.279], [8.285, 10.022, 4.363], [6.582, 7.467, 9.41], [6.823, 10.392, 11.718], [9.158, 8.881, 1.2], [7.128, 11.847, 3.173], [5.836, 7.155, 4.898], [9.137, 10.572, 8.831], [1.129, 10.441, 3.296], [7.307, 1.5, 12.477], [5.935, 4.516, 1.673], [10.873, 4.771, 7.503], [0.074, 8.073, 11.505], [9.008, 0.703, 3.387], [2.535, 11.496, 8.061], [1.552, 3.302, 10.933], [10.894, 0.048, 2.23], [0.713, 7.163, 2.371], [3.313, 10.818, 4.185], [0.501, 5.056, 1.425], [9.824, 8.556, 3.355], [4.586, 5.372, 5.868], [10.156, 1.076, 6.78], [5.809, 0.355, 1.396], [9.179, 0.104, 9.879], [1.778, 8.251, 0.621], [12.505, 8.981, 7.99], [6.824, 8.912, 1.007], [7.679, 4.457, 6.627], [10.399, 8.67, 8.902], [1.382, 10.627, 0.995], [4.344, 0.401, 8.357], [0.009, 12.351, 3.905], [3.332, 6.624, 7.241], [2.218, 7.602, 5.525], [11.515, 3.697, 0.203], [11.826, 3.315, 10.486], [9.109, 7.04, 12.292], [7.09, 9.753, 9.528], [9.623, 6.335, 4.108], [4.161, 3.437, 0.715], [0.545, 4.241, 7.411], [8.23, 4.656, 10.377], [3.792, 1.46, 1.869], [9.682, 3.269, 6.263], [4.612, 8.04, 8.446], [10.662, 7.135, 10.646], [4.601, 7.564, 2.924], [7.924, 5.911, 8.378], [1.018, 3.68, 5.198], [8.711, 2.911, 3.019], [1.571, 11.661, 10.197], [10.447, 4.988, 9.741], [11.646, 12.016, 5.993], [1.85, 5.709, 8.682], [7.887, 3.471, 0.957], [2.373, 4.754, 0.124], [4.959, 11.627, 12.175], [1.536, 1.393, 4.918], [3.595, 2.126, 4.058], [10.7, 6.568, 6.107], [6.94, 2.683, 10.464], [5.644, 2.004, 5.208], [7.023, 6.383, 11.463], [3.767, 2.624, 7.898]]}}, "run_times": ["melt and quenches on learned NEPs in LAMMPS, and an anneal on PET-MAD-S 1.6, 6 runs (117 to 123 atoms): 2,938 to 3,148 s each on 4 vCPUs (Intel Xeon).", "r²SCAN+rVV10 relaxation in VASP, 6 runs (117 to 123 atoms): 213 to 451 s each on 16 vCPUs (AMD EPYC, Intel Xeon).", "r²SCAN response to a field in VASP (117 atoms): 637 s on 16 vCPUs (Intel Xeon).", "r²SCAN+rVV10 force constants in VASP (117 atoms): 491 s on 16 vCPUs (AMD EPYC).", "r²SCAN+rVV10 elastic constants in VASP, 6 runs (117 to 123 atoms): 428 to 1,049 s each on 16 vCPUs (AMD EPYC, Intel Xeon).", "HSE06 levels in VASP, 4 runs (117 atoms): 42 to 73 s each on 16 vCPUs (AMD EPYC, Intel Xeon).", "r²SCAN optical spectrum in VASP, 4 runs (117 atoms): 199 to 237 s each on 16 vCPUs (AMD EPYC, Intel Xeon).", "r²SCAN response to a field in VASP, with no result, 3 runs: 33 to 46 s each on 16 vCPUs (AMD EPYC, Intel Xeon)."]}